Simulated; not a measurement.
{"formula": "Mg2Ag3Zn", "space_group": "Cmmm", "property": "plasma frequency and Fermi velocity", "method": {"name": "r²SCAN", "program": "The DFT code and BoltzTraP2 26.3.1", "known_error": "In our tests on 28 metals, its plasma frequencies missed the measured ones by 13% in the median and were mostly too high, most of all in the magnets Fe and FeSn, at 1.7 and 2.6 times the measured."}, "notes": ["BoltzTraP2 interpolated the bands from 822 irreducible k-points. The sums over the Fermi surface are at 300 K, without spin–orbit coupling. The plasma frequency is Drude's, unscreened. All electrons are taken to have one mean free path λ, which isn't calculated. Correlations that make electrons heavier are left out."], "structure": {"cell": {"a": 4.605, "b": 13.759, "c": 3.245}, "sites": [["Mg", "4i", 0, 0.3289, 0], ["Ag", "2c", 0.5, 0, 0.5], ["Ag", "4j", 0, 0.1546, 0.5], ["Zn", "2a", 0, 0, 0]], "relaxed_in": "r²SCAN", "starting_structure": "a calculated one from the Alexandria database"}, "values": {"plasma_frequency_eV": 7.27, "rms_fermi_velocity_1e5_m_per_s": 12.3, "resistivity_times_mean_free_path_1e-16_ohm_m2": 11.9, "lowest_plasma_frequency_eV": 6.6, "highest_plasma_frequency_eV": 7.89, "resistivity_times_mean_free_path_along_best_axis_1e-16_ohm_m2": 10.3, "resistivity_times_mean_free_path_along_worst_axis_1e-16_ohm_m2": 14.1}, "ground_state": {"method": "r²SCAN", "program": "dft", "energy_above_hull_meV_per_atom": 11, "magnetic_order": "none"}, "notes_on_the_results": {"notes": ["The plasma frequency is 7.89 eV along a, 7.27 along c and 6.60 along b, with a root mean square of 7.27. On their own k-mesh, these sums have 0.23 states per eV and atom at the Fermi level.", "The resistivity times λ is 10.3 × 10⁻¹⁶ Ω m² along a, 11.9 along c and 14.1 along b, with a harmonic mean of 11.9."]}, "run_times": {"this_property": ["r²SCAN single point with band energies (6 atoms, 432 k-points, bands at 132 k-points): 13 s on 4 vCPUs (AMD EPYC).", "r²SCAN single point with band energies, 4 runs (6 atoms, 432 k-points): from 7 s (bands at 336 k-points) to 12 s (bands at 822 k-points) on 16 vCPUs (AMD EPYC), summing to 34 s.", "BoltzTraP2, band interpolation and Boltzmann transport, 3 runs (6 atoms, 4 bands): from 8 s (336 irreducible k-points) to 11 s (822 irreducible k-points) on 4 vCPUs (AMD EPYC), summing to 29 s.", "Together these used 12 vCPU-minutes."]}}